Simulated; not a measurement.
{"formula": "NiRh4Pt3", "space_group": "I4/mmm", "property": "relaxed structure and formation energy", "method": {"name": "r²SCAN", "program": "dft", "known_error": "On magnetic metals in our tests, it missed measured formation enthalpies by 0.08 eV per atom and volumes by 2% on average. Its competing phases and elements may have used any of our builds. Put on one zero, their energies agreed within 0.13 meV per atom in nine of ten, but about one magnetic run in fifty ended in another state."}, "notes": ["A learned potential took the relaxation's first steps, and DFT finished it. No distortion of lower symmetry was looked for, except any that an order of spins or orbitals brings, so the crystal may be unstable against one.", "The values with spin–orbit coupling rest on a further run, with no atom moved and the spins started along c. All the others leave it out.", "The hull is built from a list of measured and predicted phases of these elements, in the same method. Most of those were relaxed by a learned potential and then loosely by DFT, which in a few left the potential's cell as it was.", "In our tests the cohesive energies of 22 transition metals missed by 0.4 eV per atom on average, and a compound carries its elements' errors in proportion.", "The states at the Fermi level are averaged over about 0.1 eV.", "A label such as Pt1 counts that element's sites, in the structure's order.", "The formation energy is relative to ferromagnetic fcc Ni, fcc Rh and fcc Pt.", "Our list of phases has no other structure of this formula, so none was compared.", "r²SCAN can give a metal moments that are too large, or that the real one lacks, and can choose the wrong order."], "values": {"formation_energy_eV_per_atom": -0.025, "energy_above_hull_meV_per_atom": 33, "cohesive_energy_eV_per_atom": 5.46, "band_gap_eV": 0.0, "states_at_fermi_level_per_eV_per_atom": 1.24, "unenhanced_sommerfeld_coefficient_mJ_per_K2_per_mol_of_atoms": 2.91, "density_g_per_cm3": 15.6, "volume_Å3_per_atom": 14.05, "magnetic_order": "ferromagnetic", "kind_of_order_is_decided_in_this_method": true, "net_moment_μB_per_formula_unit": 3.97, "formation_energy_with_spin_orbit_eV_per_atom": -0.03, "band_gap_with_spin_orbit_eV": 0.0, "states_at_fermi_level_with_spin_orbit_per_eV_per_atom": 1.24, "dimensions_of_bonding": 3, "is_polar": false, "nearest_neighbours_Å": {"Ni–Rh": 2.67, "Rh–Pt": 2.67, "Pt–Pt": 2.7}, "neighbours": {"Ni": "8 Rh at 2.67 Å and 4 Pt at 2.70 Å [cuboctahedron]", "Rh": "2 Ni at 2.67 Å, 6 Pt (2 at 2.67, 2 at 2.75 and 2 at 2.76 Å) and 4 Rh at 2.70 Å [cuboctahedron]", "Pt1": "8 Rh at 2.67 Å and 4 Ni at 2.70 Å [cuboctahedron]", "Pt2": "4 Pt at 2.70 Å and 8 Rh (4 at 2.75 and 4 at 2.76 Å) [cuboctahedron]"}, "shortest_distances_of_other_pairs_Å": {"Ni–Ni": 3.82}, "lowest_mixture_of_other_formulas": [{"formula": "NiPt2", "space_group": "I4/mmm", "share_of_atoms": 0.375, "formation_energy_eV_per_atom": -0.125, "structure_is_from": "Alexandria"}, {"formula": "Rh5Pt", "space_group": "Cmmm", "share_of_atoms": 0.375, "formation_energy_eV_per_atom": -0.017, "structure_is_from": "Alexandria"}, {"formula": "Rh3Pt", "space_group": "I4/mmm", "share_of_atoms": 0.25, "formation_energy_eV_per_atom": -0.023, "structure_is_from": "the Materials Project"}], "energy_above_that_mixture_meV_per_atom": 33}, "structure": {"cell": {"a": 3.819, "c": 15.411}, "sites": [["Ni", "2a", 0, 0, 0], ["Rh", "8g", 0, 0.5, 0.1212], ["Pt", "2b", 0, 0, 0.5], ["Pt", "4e", 0, 0, 0.2507]], "relaxed_in": "r²SCAN", "before_relaxation": {"source": "a calculated one from the Alexandria database", "space_group": "I4/mmm", "cell": {"a": 3.866, "c": 15.474}, "sites": [["Ni", "2a", 0, 0, 0], ["Rh", "8g", 0, 0.5, 0.1212], ["Pt", "2b", 0, 0, 0.5], ["Pt", "4e", 0, 0, 0.2505]]}}, "run_times": {"relaxation_and_ground_state": ["The learned potential PET-OMat, first guess at the structure, which DFT may not use (8 atoms): 8 s on 4 vCPUs (AMD EPYC).", "r²SCAN single point, 12 runs: from 8 s (8 atoms, 400 k-points, light settings) to 42 s (16 atoms, 200 k-points, spin-polarised, light settings) on 4 vCPUs (AMD EPYC), summing to 4.5 min.", "r²SCAN single point, 7 runs (spin-polarised): from 20 s (16 atoms, 200 k-points, light settings) to 87 s (16 atoms, 288 k-points, light settings) on 16 vCPUs (AMD EPYC), summing to 4.1 min.", "r²SCAN relaxation, 3 runs (spin-polarised): from 17 s (16 atoms, 196 k-points, 5 steps) to 24 s (8 atoms, 400 k-points, 5 steps) on 16 vCPUs (AMD EPYC), summing to 58 s.", "r²SCAN single point with band energies (8 atoms, 784 k-points, bands at 172 k-points, spin-polarised): 15 s on 16 vCPUs (AMD EPYC).", "r²SCAN single point with density of states (8 atoms, 243 k-points, 1,944-point k-mesh for the density of states, spin-polarised): 12 s on 16 vCPUs (AMD EPYC).", "r²SCAN+SOC single point with density of states (8 atoms, 243 k-points, 1,944-point k-mesh for the density of states): 36 s on 16 vCPUs (AMD EPYC).", "Together these used 2.0 vCPU-hours."]}}